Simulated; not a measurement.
{"formula": "Na2AgMnCl6", "space_group": "P1", "property": "relaxed structure and formation energy", "method": {"name": "r²SCAN+U (U = 1.7 eV on Mn)", "program": "dft", "known_error": "On oxides and halides with a U in our tests, it missed measured formation enthalpies by 0.03 eV per atom and volumes by 1% on average. Its competing phases and elements may have used any of our builds. Put on one zero, their energies agreed within 0.13 meV per atom in nine of ten, but about one magnetic run in fifty ended in another state."}, "notes": ["A learned potential took the relaxation's first steps, and DFT finished it. No distortion of lower symmetry was looked for, except any that an order of spins or orbitals brings, so the crystal may be unstable against one.", "The hull is built from a list of measured and predicted phases of these elements, in the same method. Most of those were relaxed by a learned potential and then loosely by DFT, which in a few left the potential's cell as it was.", "The energies of the metals with a U, and of O₂, F₂ and Cl₂, each have a shift that is fitted to measured formation enthalpies.", "The states at the Fermi level are averaged over about 0.1 eV.", "A label such as Na1 counts that element's sites, in the structure's order.", "The formation energy is relative to bcc Na, fcc Ag, Mn's fitted energy and Cl₂'s fitted energy.", "Our list of phases has no other structure of this formula, so none was compared.", "r²SCAN+U can choose the wrong magnetic order, or give one to a crystal that really has none."], "caution": "Some of these results are doubtful; see the notes after them.", "values": {"formation_energy_eV_per_atom": -1.471, "energy_above_hull_meV_per_atom": 13, "band_gap_eV": 0.0, "states_at_fermi_level_per_eV_per_atom": 0.14, "unenhanced_sommerfeld_coefficient_mJ_per_K2_per_mol_of_atoms": 0.32, "density_g_per_cm3": 3.01, "volume_Å3_per_atom": 23.23, "magnetic_order": "ferromagnetic", "kind_of_order_is_decided_in_this_method": true, "net_moment_μB_per_formula_unit": 4.0, "dimensions_of_bonding": 3, "is_polar": true, "nearest_neighbours_Å": {"Mn–Cl": 2.41, "Ag–Cl": 2.57, "Na–Cl": 2.75}, "neighbours": {"Na1 and Na2": "6 Cl at 2.75 to 2.94 Å [NaCl₆ octahedron, angles 73 to 110°]", "Ag": "6 Cl at 2.57 to 2.82 Å [AgCl₆ octahedron, angles 86 to 94°]", "Mn": "6 Cl at 2.41 to 2.52 Å [MnCl₆ octahedron]", "Cl1, Cl2, Cl3, Cl4, Cl5 and Cl6": "1 Mn at 2.41 to 2.52 Å, 2 Na at 2.75 to 2.94 Å and 1 Ag at 2.57 to 2.82 Å"}, "shortest_distances_of_other_pairs_Å": {"Na–Ag": 3.55, "Na–Mn": 3.59}, "lowest_mixture_of_other_formulas": [{"formula": "Na2MnCl4", "space_group": "Cmmm", "share_of_atoms": 0.56, "formation_energy_eV_per_atom": -1.901, "structure_is_from": "Alexandria"}, {"formula": "NaAgCl3", "space_group": "P2_1/c", "share_of_atoms": 0.2, "formation_energy_eV_per_atom": -1.144, "structure_is_by_analogy": true}, {"formula": "Ag3Cl5", "space_group": "C2/m", "share_of_atoms": 0.16, "formation_energy_eV_per_atom": -0.569, "structure_is_by_analogy": true}, {"formula": "MnCl3", "space_group": "P-1", "share_of_atoms": 0.08, "formation_energy_eV_per_atom": -1.249, "structure_is_by_analogy": true}], "energy_above_that_mixture_meV_per_atom": 13}, "structure": {"cell": {"a": 6.715, "b": 6.82, "c": 7.014, "alpha": 62.25, "beta": 61.77, "gamma": 59.23}, "sites": [["Na", "1a", 0, 0, 0], ["Na", "1a", 0.4965, 0.4896, 0.5135], ["Ag", "1a", 0.2053, 0.198, 0.3998], ["Mn", "1a", 0.7021, 0.6947, 0.9061], ["Cl", "1a", 0.0482, 0.8127, 0.6845], ["Cl", "1a", 0.353, 0.5781, 0.1485], ["Cl", "1a", 0.4487, 0.0522, 0.6695], ["Cl", "1a", 0.5731, 0.9242, 0.1657], ["Cl", "1a", 0.8331, 0.4406, 0.6707], ["Cl", "1a", 0.9353, 0.334, 0.1635]], "relaxed_in": "r²SCAN+U (U = 1.7 eV on Mn)", "before_relaxation": {"source": "a calculated one from the Alexandria database", "space_group": "P1", "cell": {"a": 6.673, "b": 6.905, "c": 7.034, "alpha": 63.73, "beta": 64, "gamma": 61.8}, "sites": [["Na", "1a", 0, 0, 0], ["Na", "1a", 0.4764, 0.4745, 0.5334], ["Ag", "1a", 0.2104, 0.1817, 0.3976], ["Mn", "1a", 0.6892, 0.6741, 0.9301], ["Cl", "1a", 0.0197, 0.7808, 0.7173], ["Cl", "1a", 0.3474, 0.5789, 0.1489], ["Cl", "1a", 0.4223, 0.0529, 0.6776], ["Cl", "1a", 0.5901, 0.8837, 0.1615], ["Cl", "1a", 0.7908, 0.4529, 0.7125], ["Cl", "1a", 0.9119, 0.3027, 0.2065]]}}, "notes_on_the_results": {"notes": ["Through its 6 Cl, Na1 shares a face with 1 Ag, edges with 3 Mn, and corners with 6 Na (Na–Cl–Na 117 to 124°) and 3 Ag. Through its 6 Cl, Na2 shares a face with 1 Mn, edges with 3 Ag, and corners with 6 Na (Na–Cl–Na 117 to 124°) and 3 Mn. Through its 6 Cl, Ag shares a face with 1 Na, edges with 3 Na, and corners with 3 Na and 6 Mn. Through its 6 Cl, Mn shares a face with 1 Na, edges with 3 Na, and corners with 3 Na and 6 Ag.", "The Na₂MnCl₄ in the mixture lies 8 meV per atom below a measured form, which is in space group Pbam (COD 2106200).", "Occupations of the d shells' natural orbitals, out of 1 for each spin, with U = 1.7 eV on Mn: Mn, majority 1.00 × 3, 0.95, 0.89 and minority 0.14, 0.12, 0.04 × 2, 0.03.", "The electrons with a U may settle in several states, and this is the lowest that a search found in this cell.", "It has no gap, as the valence and conduction bands overlap, by at least 0.67 eV.", "The crystal comes out as a metal with its U, which suits insulators: a U favours moments, and an order of charges or orbitals that would open a gap can be missed."]}, "run_times": {"relaxation_and_ground_state": ["The learned potential PET-OMat, first guess at the structure, which DFT may not use (10 atoms): 8 s on 4 vCPUs (Intel Xeon).", "r²SCAN+U single point, 4 runs (10 atoms, spin-polarised): from 17 s (3×3×3 k-mesh, light settings) to 39 s (48 k-points) on 4 vCPUs (Intel Xeon), summing to 1.8 min.", "r²SCAN+U single point, 29 runs (spin-polarised): from 7 s (10 atoms, 80 k-points, light settings) to 1.9 min (20 atoms, 192 k-points) on 16 vCPUs, summing to 11 min.", "r²SCAN+U search for the lowest filling of the orbitals, 2 runs (10 atoms, 12 k-points, spin-polarised, light settings): 17 to 27 s each on 4 vCPUs (Intel Xeon).", "r²SCAN+U relaxation, 8 runs (spin-polarised): from 36 s (20 atoms, 48 k-points, 10 steps) to 2.0 min (10 atoms, 384 k-points, 2 steps) on 16 vCPUs, summing to 10 min.", "r²SCAN+U single point with band energies, 4 runs (10 atoms, 384 k-points, spin-polarised): from 33 s (bands at 45 k-points) to 77 s (bands at 36 k-points) on 16 vCPUs, summing to 3.5 min.", "Together these used 6.8 vCPU-hours."]}}